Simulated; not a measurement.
{"formula": "EuFe2P2", "space_group": "I4/mmm", "property": "magnetic moments under pressure", "method": {"name": "r²SCAN, from cells of slightly less and more volume with the shape and atoms relaxed, at 0 K", "program": "dft", "known_error": "In our tests of r²SCAN on three strongly magnetic metals, the net moment's fall with pressure was within 12% of the measured one in two of them, but three times too small in YFe₂, and in 29 crystals whose d ln m/d ln V was 1 or more, another meta-GGA found no magnetic order in half, and typically differed by a factor of two in the rest."}, "notes": ["The remaining notes are on the crystal's structure and ground state.", "r²SCAN can make the volume of a compound of divalent Eu 5% too small.", "r²SCAN puts europium's filled 4f states too high, which often closes a gap.", "In square sheets of Fe in tetrahedra, r²SCAN gives moments that are too large, and often a gap. Real crystals with such sheets are mostly metals, with smaller moments or, as in FeSe and LiFeAs, no magnetic order.", "r²SCAN can give a metal moments that are too large, or that the real one lacks, and can choose the wrong order."], "caution": "The crystal's structure or ground state is in some doubt; see the notes after the results.", "structure": {"cell": {"a": 3.811, "c": 11.41}, "sites": [["Eu", "2a", 0, 0, 0], ["Fe", "4d", 0, 0.5, 0.25], ["P", "4e", 0, 0, 0.3576]], "relaxed_in": "r²SCAN", "starting_structure": "a calculated one from the Materials Project"}, "values": {"log_moment_slope_with_log_volume": 0.65, "hydrostatic_bulk_modulus_GPa": 62.0}, "ground_state": {"method": "r²SCAN", "program": "dft", "energy_above_hull_meV_per_atom": 0, "magnetic_order": "antiferromagnetic"}, "notes_on_the_results": {"notes": ["With 2% less and more volume (steps of 0.02 in ln V), and the shape and atoms relaxed, in the same magnetic order, the pressure changes by +1.31 and −1.18 GPa, which is a bulk modulus of 62.0 GPa. Each 1% of volume changes a by 0.17% and c by 0.65%.", "The integral of the spin density's size, which is 2.42 μB per atom, changes by −1.31% when squeezed and by +1.28% when stretched, so d ln m/d ln V is 0.65.", "The remaining notes are on the crystal's structure and ground state.", "In its magnetic order, a distortion strains the crystal by up to 1.2%, which is averaged out in the structure that is given."]}, "run_times": {"this_property": ["r²SCAN relaxation in a fixed cell, 7 runs (10 atoms, 560 k-points, spin-polarised): from 24 s (1 step) to 43 s (3 steps) on 16 vCPUs (AMD EPYC), summing to 3.8 min."]}}